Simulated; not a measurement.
{"formula": "LiTaO3", "space_group": "R3c", "property": "a dopant's or impurity's charge states, levels and formation energy", "of": {"defect": "Mo on Li's site"}, "series": ["Guests on Li's site in LiTaO3 (R3c)", "Mo on Li's site in different crystals"], "results": {"r²SCAN": {"method": {"name": "r²SCAN supercell at one k-point, searched from several starting structures in PBEsol, corrected for its size, and set against HSE06's band edges, with the energies of the states that are stable or nearly so from a larger supercell of 190 atoms", "program": "VASP 6.6.1 for the supercells and the alignment of the band edges, and our DFT code for the host's permittivities, gap in HSE06 and competing phases, with our own scripts for the search, the relaxations and the size correction", "known_error": "As it's run here, against 33 measured levels of 4d and 5d metals on a site (21 in Si or Ge), this method was 0.18 eV off on average, or 14% of the gap (35% at worst), and mostly too high, where guessing mid-gap is 26% off. Any that it didn't find in the gap (5) count as at its edge. That passed our mark. The tests of the method as it's run here weren't blind: the calculation, and our rules for which values count, were refined after results on those cases had been seen, though nothing was fitted to them. Formation energies were checked only for 8 interstitial 3d metals in Si, and were 0.43 eV (16%) from measured ones on average, and mostly too low.", "formation_energies": "They are VASP's, all lowered by 0.14 eV, which is our DFT code's difference from it on single points at a charge of +4, each with its own elements. That is because VASP's PAW files here are lighter."}, "values": {"host_band_gap_in_HSE06_eV": 5.44, "stable_charges": [5, 4, 3, 2, 1, -1], "further_charges_may_be_stable": true, "transition_levels": [{"charges": "+5/+4", "above_valence_band_eV": 2.53, "below_conduction_band_eV": 2.91}, {"charges": "+4/+3", "above_valence_band_eV": 2.8, "below_conduction_band_eV": 2.63}, {"charges": "+3/+2", "above_valence_band_eV": 3.12, "below_conduction_band_eV": 2.32}, {"charges": "+2/+1", "above_valence_band_eV": 4.21, "below_conduction_band_eV": 1.23}, {"charges": "+1/-1", "above_valence_band_eV": 4.41, "below_conduction_band_eV": 1.03}], "formation_energy_with_fermi_level_at_valence_band_top_eV": {"+5": -14.83, "+4": -12.3, "+3": -9.49, "+2": -6.37, "+1": -2.17, "0": 2.3, "-1": 6.65}, "formation_energy_with_fermi_level_in_mid_gap_eV": -1.42, "growth_for_these_energies": {"favours_the_defect": "most", "chemical_potentials_from_elements_at_0_K_eV": {"Mo": 0.0, "Li": -2.26}, "in_equilibrium_with": ["elemental Mo", "solid LiMo₈O₁₀ from the Materials Project", "solid LiTa₃O₈ from the Materials Project"]}, "unpaired_electrons": {"+5": 0, "+4": 1, "+3": 2, "+2": 3, "+1": 2, "-1": 0}, "capture_of_a_carrier": {"charge_before": 3, "captures": "hole", "zero_phonon_line_eV": 2.8, "relaxation_energy_eV": 1.1, "mean_phonon_energy_meV": 70, "huang_rhys_factor": 15.6, "classical_barrier_to_nonradiative_capture_eV": 0.66, "emission_peak_if_radiative_eV": 1.71, "emission_width_at_300_K_eV": 0.7}}, "bader_charges": {"method": "Bader's partition of r²SCAN's density in our DFT code, on VASP's structures and spins, in units of e. They are usually much smaller than formal charges.", "by_the_cell's_charge": {"+5": {"guest": 2.89, "atom_that_it_replaces": 0.91, "nearest_neighbours": [{"element": "O", "count": 6, "mean_charge": -1.19, "in_the_perfect_crystal": -1.32}]}, "+4": {"guest": 2.62, "atom_that_it_replaces": 0.91, "nearest_neighbours": [{"element": "O", "count": 6, "mean_charge": -1.24, "in_the_perfect_crystal": -1.32}]}, "+3": {"guest": 2.31, "atom_that_it_replaces": 0.91, "nearest_neighbours": [{"element": "O", "count": 6, "mean_charge": -1.28, "in_the_perfect_crystal": -1.32}]}, "+2": {"guest": 1.95, "atom_that_it_replaces": 0.91, "nearest_neighbours": [{"element": "O", "count": 6, "mean_charge": -1.31, "in_the_perfect_crystal": -1.32}]}, "+1": {"guest": 1.69, "atom_that_it_replaces": 0.91, "nearest_neighbours": [{"element": "O", "count": 6, "mean_charge": -1.31, "in_the_perfect_crystal": -1.32}]}, "−1": {"guest": 1.19, "atom_that_it_replaces": 0.91, "nearest_neighbours": [{"element": "Ta", "count": 1, "mean_charge": 2.84, "in_the_perfect_crystal": 3.05}, {"element": "O", "count": 6, "mean_charge": -1.3, "in_the_perfect_crystal": -1.32}]}}}, "second_code": {"method": "Our DFT code repeated the stable states in r²SCAN as single points on VASP's structures and spins, with its own PAW files and its own energies of the elements. It then searched each for a lower electronic state, with the spin free and the atoms held. The structures, the band edges, any change in a larger supercell and any hydrogen-like estimate are taken from the first calculation, so those aren't checked.", "levels_above_valence_band": {"(+5/+4)": {"VASP_eV": 2.53, "dft_eV": 2.54, "difference_as_percent_of_the_gap": 0.2}, "(+4/+3)": {"VASP_eV": 2.8, "dft_eV": 2.81, "difference_as_percent_of_the_gap": 0.1}, "(+3/+2)": {"VASP_eV": 3.12, "dft_eV": 3.13, "difference_as_percent_of_the_gap": 0.1}, "(+2/+1)": {"VASP_eV": 4.21, "dft_eV": 4.23, "difference_as_percent_of_the_gap": 0.4}, "(+1/−1)": {"VASP_eV": 4.41, "dft_eV": 4.44, "difference_as_percent_of_the_gap": 0.6}}, "formation_energy_from_the_elements_in_mid_gap": {"VASP_eV": 0.97, "dft_eV": 0.84, "difference_as_percent": -14.3}, "search_by_charge": {"+5": "It found no state more than 0.05 eV lower.", "+4": "It found no state more than 0.05 eV lower.", "+3": "It found no state more than 0.05 eV lower.", "+2": "It found no state more than 0.05 eV lower.", "+1": "It found no state more than 0.05 eV lower.", "−1": "It found no state more than 0.05 eV lower."}}, "g0w0": {"method": "Our DFT code ran G₀W₀ from r²SCAN, without spin–orbit coupling, on the host's own cell, with a k-mesh of 3×3×3, and on the defect's closed shells, with the supercell's 80 sites and one k-point. A closed shell's quasiparticle gives the level with the atoms held, and our own code corrects that for the cell's size, taking its charge as a point. VASP's energy of the relaxation that follows is added where an electron leaves, and subtracted where one arrives. A level that takes several electrons at once is the mean of its steps. These levels weren't converged in the cell's size or checked against measurements, and a d or f level can depend strongly on the functional from which G₀W₀ starts.", "host's_gap_eV": 5.8, "levels": {"(+5/+4)": {"r²SCAN's_level_as_percent_of_HSE06's_gap": 47, "G₀W₀'s_level_above_its_valence_band_eV": 2.49, "as_percent_of_its_gap": 43, "steps": [{"from_charge": 5, "to_charge": 4, "G₀W₀'s_level_with_the_atoms_held_eV": 3.53, "r²SCAN's_relaxation_energy_eV": 0.94, "change_in_a_larger_supercell_eV": -0.1}]}}}}, "HSE06": {"method": {"name": "HSE06 supercell at one k-point, with the atoms relaxed from where r²SCAN left them after a search in PBEsol, and corrected for its size, with r²SCAN's changes of energy in a larger supercell of 190 atoms", "program": "Our DFT code, after the semilocal runs in VASP 6.6.1, with our own scripts for the search, the relaxations and the size correction", "known_error": "As it's run here, against 33 measured levels of 4d and 5d metals on a site (21 in Si or Ge), this method was 0.12 eV off on average, or 10% of the gap (32% at worst), and mostly too high, where guessing mid-gap is 26% off. Any that it didn't find in the gap (6) count as at its edge. That passed our mark. The tests of the method as it's run here weren't blind: the calculation, and our rules for which values count, were refined after results on those cases had been seen, though nothing was fitted to them."}, "values": {"host_band_gap_eV": 5.43, "stable_charges": [5, 4, 3, 2, 1, -1], "further_charges_may_be_stable": true, "transition_levels": [{"charges": "+5/+4", "above_valence_band_eV": 2.31, "below_conduction_band_eV": 3.12}, {"charges": "+4/+3", "above_valence_band_eV": 2.73, "below_conduction_band_eV": 2.69}, {"charges": "+3/+2", "above_valence_band_eV": 3.09, "below_conduction_band_eV": 2.34}, {"charges": "+2/+1", "above_valence_band_eV": 4.33, "below_conduction_band_eV": 1.1}, {"charges": "+1/-1", "above_valence_band_eV": 4.56, "below_conduction_band_eV": 0.87}], "capture_of_a_carrier": {"charge_before": 3, "captures": "hole", "zero_phonon_line_eV": 2.73, "relaxation_energy_eV": 1.23, "mean_phonon_energy_meV": 72, "huang_rhys_factor": 17.2, "classical_barrier_to_nonradiative_capture_eV": 0.46, "emission_peak_if_radiative_eV": 1.5, "emission_width_at_300_K_eV": 0.75}}}, "DD-RSH-CAM": {"method": {"name": "DD-RSH-CAM supercell at one k-point, with the atoms relaxed from where r²SCAN left them after a search in PBEsol, and corrected for its size, with r²SCAN's changes of energy in a larger supercell of 190 atoms", "program": "Our DFT code, after the semilocal runs in VASP 6.6.1, with our own scripts for the search, the relaxations and the size correction", "known_error": "As it's run here, against 31 measured levels of 4d and 5d metals on a site (21 in Si or Ge), this method was 0.17 eV off on average, or 13% of the gap (32% at worst), and mostly too high, where guessing mid-gap is 25% off. Any that it didn't find in the gap (6) count as at its edge. That passed our mark. It gave no value for 2 more. The tests of the method as it's run here weren't blind: the calculation, and our rules for which values count, were refined after results on those cases had been seen, though nothing was fitted to them."}, "values": {"host_band_gap_eV": 6.54, "stable_charges": [5, 4, 3, 2, 1, -1], "further_charges_may_be_stable": true, "transition_levels": [{"charges": "+5/+4", "above_valence_band_eV": 2.79, "below_conduction_band_eV": 3.75}, {"charges": "+4/+3", "above_valence_band_eV": 3.27, "below_conduction_band_eV": 3.27}, {"charges": "+3/+2", "above_valence_band_eV": 3.68, "below_conduction_band_eV": 2.86}, {"charges": "+2/+1", "above_valence_band_eV": 5.29, "below_conduction_band_eV": 1.25}, {"charges": "+1/-1", "above_valence_band_eV": 5.52, "below_conduction_band_eV": 1.02}], "capture_of_a_carrier": {"charge_before": 4, "captures": "electron", "zero_phonon_line_eV": 3.27, "relaxation_energy_eV": 1.25, "mean_phonon_energy_meV": 84, "huang_rhys_factor": 14.9, "classical_barrier_to_nonradiative_capture_eV": 0.81, "emission_peak_if_radiative_eV": 2.02, "emission_width_at_300_K_eV": 0.79}}}}, "agreement": "The functionals r²SCAN, HSE06 and DD-RSH-CAM agree that this defect can turn positive (a donor level) or negative (an acceptor level), and that it is stable at a charge of +5, +4, +3, +2, +1 and −1. A level counts here however deep it is, and needn't dope the crystal. Further charges may be stable in each. Of the levels that can be compared, (+5/+4) differs most: r²SCAN, HSE06 and DD-RSH-CAM put it 47%, 43% and 43% of the way up their gaps, and differ by 4% of the gap. These results aren't independent: the hybrids start from r²SCAN's structures and spins, or from each other's, and try no other charge, and r²SCAN takes HSE06's band edges.", "formation_energy_from_the_elements_in_mid_gap": {"about": "The guest comes from its element at 0 K, and any atom that it replaces returns to its own, so no compound limits their chemical potentials. The Fermi level is in the middle of HSE06's gap, and each method has its own lowest charge there. The elements have r²SCAN's structures and magnetic orders in each method, but for weak moments and moves worth under 0.05 eV, and any change that r²SCAN found in a larger supercell is added in each. Unless it's noted otherwise, the r²SCAN and rev-vdW-DF2 values are VASP's, shifted by our DFT code's difference from it on single points in r²SCAN. The HSE06 value comes from the same code and supercells as its levels, with no dispersion forces. The rev-vdW-DF2 value comes from single points in VASP on r²SCAN's structures and spins, at each charge within 0.5 eV of the lowest in r²SCAN. HSE06's and rev-vdW-DF2's formation energies haven't been checked against measurements. HSE06's value rests on elemental Mo, and a hybrid is poorly suited to a metal with partly filled d bands.", "r²SCAN": {"program": "VASP, shifted towards our DFT code", "charge": 4, "energy_eV": 0.84}, "HSE06": {"program": "our DFT code", "charge": 4, "energy_eV": 0.65, "by_charge_with_fermi_level_at_valence_band_top_eV": {"+5": -12.51, "+4": -10.2, "+3": -7.47, "+2": -4.38, "+1": -0.05, "−1": 9.06}}, "rev-vdW-DF2": {"program": "VASP, shifted towards our DFT code", "charge": 4, "energy_eV": 1.12}, "agreement": {"on_the_sign": "they agree", "spread_eV": 0.47, "spread_as_percent_of_the_mean_size": 54}}, "explaining_quantities": {"about": "These are for the first supercell, and the charges that came out stable, except those whose energy is only an estimate. Each functional relaxes from the last one's structure, and stops once it's predicted to gain under 8 meV more (16 in r²SCAN, after its first step), so distances may be a few hundredths of an Å off its own minimum, or still the last one's. One k-point can split bonds that should be equal, by as much as 6% for a soft centre in a narrow gap, and so a splitting of that size doesn't show a real distortion. A guest's move off its site may be false too. Orbitals are Kohn–Sham ones at the supercell's one k-point, which misses the band edges, and count from that functional's own valence-band top with no correction for the cell's charge, so they aren't transition levels. The nearest atoms needn't all be bonded.", "host_band_edges_on_r²SCAN's_structure_with_the_mean_potentials_aligned": {"r²SCAN": {"valence_band_top_eV": 0.0, "conduction_band_bottom_eV": 4.33}, "HSE06": {"valence_band_top_eV": -0.72, "conduction_band_bottom_eV": 4.71}}, "host_static_permittivity_in_r²SCAN_principal_values": [34.2, 39.5, 39.5], "r²SCAN": {"moments_and_shares": "within VASP's atomic spheres", "nearest_atoms_of_the_replaced_atom_Å": {"O": [2.03, 2.03, 2.03, 2.27, 2.28, 2.28]}, "by_charge": {"+5": {"nearest_atoms_Å": {"O": [1.83, 1.83, 1.83, 2.04, 2.05, 2.05]}, "guest_off_its_site_Å": 0.11, "largest_move_of_a_host_atom_Å": 0.26, "the_cell's_moment_μB": 0, "highest_filled_orbital": {"eV": -0.07, "percent_on_the_guest": 0}, "lowest_empty_orbital": {"eV": 2.59, "percent_on_the_guest": 69}}, "+4": {"nearest_atoms_Å": {"O": [1.82, 1.93, 2.0, 2.03, 2.04, 2.11]}, "guest_off_its_site_Å": 0.14, "largest_move_of_a_host_atom_Å": 0.21, "the_cell's_moment_μB": 1, "moment_on_the_guest_μB": 0.83, "highest_filled_orbital": {"eV": 1.8, "percent_on_the_guest": 70}, "lowest_empty_orbital": {"eV": 2.69, "percent_on_the_guest": 72}}, "+3": {"nearest_atoms_Å": {"O": [1.94, 2.0, 2.03, 2.09, 2.1, 2.12]}, "guest_off_its_site_Å": 0.16, "largest_move_of_a_host_atom_Å": 0.15, "the_cell's_moment_μB": 2, "moment_on_the_guest_μB": 1.64, "highest_filled_orbital": {"eV": 2.07, "percent_on_the_guest": 74}, "lowest_empty_orbital": {"eV": 2.91, "percent_on_the_guest": 73}}, "+2": {"nearest_atoms_Å": {"O": [2.1, 2.1, 2.1, 2.11, 2.12, 2.13]}, "guest_off_its_site_Å": 0.18, "largest_move_of_a_host_atom_Å": 0.11, "the_cell's_moment_μB": 3, "moment_on_the_guest_μB": 2.4, "highest_filled_orbital": {"eV": 2.33, "percent_on_the_guest": 77}, "lowest_empty_orbital": {"eV": 4.14, "percent_on_the_guest": 32}}, "+1": {"nearest_atoms_Å": {"O": [2.13, 2.14, 2.14, 2.14, 2.15, 2.15], "Ta": [2.63]}, "guest_off_its_site_Å": 0.37, "largest_move_of_a_host_atom_Å": 0.14, "the_cell's_moment_μB": 2, "moment_on_the_guest_μB": 1.75, "highest_filled_orbital": {"eV": 2.83, "percent_on_the_guest": 49}, "lowest_empty_orbital": {"eV": 4.24, "percent_on_the_guest": 21}}, "-1": {"nearest_atoms_Å": {"O": [2.18, 2.18, 2.19, 2.19, 2.19, 2.2], "Ta": [2.65]}, "guest_off_its_site_Å": 0.46, "largest_move_of_a_host_atom_Å": 0.3, "the_cell's_moment_μB": 0, "highest_filled_orbital": {"eV": 2.92, "percent_on_the_guest": 58}, "lowest_empty_orbital": {"eV": 4.38, "percent_on_the_guest": 0}}}}, "HSE06": {"moments_and_shares": "Hirshfeld's and Voronoi's, in our DFT code", "nearest_atoms_of_the_replaced_atom_Å": {"O": [2.04, 2.04, 2.05, 2.28, 2.28, 2.29]}, "by_charge": {"+5": {"nearest_atoms_Å": {"O": [1.81, 1.81, 1.81, 2.03, 2.04, 2.04]}, "guest_off_its_site_Å": 0.14, "largest_move_of_a_host_atom_Å": 0.3, "the_cell's_moment_μB": 0, "highest_filled_orbital": {"eV": -0.08, "percent_on_the_guest": 0}, "lowest_empty_orbital": {"eV": 3.82, "percent_on_the_guest": 56}}, "+4": {"nearest_atoms_Å": {"O": [1.81, 1.92, 1.99, 2.01, 2.03, 2.09]}, "guest_off_its_site_Å": 0.17, "largest_move_of_a_host_atom_Å": 0.25, "the_cell's_moment_μB": 1, "moment_on_the_guest_μB": 0.78, "highest_filled_orbital": {"eV": 1.67, "percent_on_the_guest": 56}, "lowest_empty_orbital": {"eV": 4.0, "percent_on_the_guest": 58}}, "+3": {"nearest_atoms_Å": {"O": [1.93, 1.99, 2.01, 2.08, 2.09, 2.1]}, "guest_off_its_site_Å": 0.18, "largest_move_of_a_host_atom_Å": 0.15, "the_cell's_moment_μB": 2, "moment_on_the_guest_μB": 1.56, "highest_filled_orbital": {"eV": 2.01, "percent_on_the_guest": 61}, "lowest_empty_orbital": {"eV": 4.27, "percent_on_the_guest": 59}}, "+2": {"nearest_atoms_Å": {"O": [2.09, 2.1, 2.1, 2.1, 2.1, 2.1]}, "guest_off_its_site_Å": 0.2, "largest_move_of_a_host_atom_Å": 0.11, "the_cell's_moment_μB": 3, "moment_on_the_guest_μB": 2.31, "highest_filled_orbital": {"eV": 2.43, "percent_on_the_guest": 61}, "lowest_empty_orbital": {"eV": 5.35, "percent_on_the_guest": 20}}, "+1": {"nearest_atoms_Å": {"O": [2.11, 2.12, 2.12, 2.14, 2.14, 2.14], "Ta": [2.63]}, "guest_off_its_site_Å": 0.39, "largest_move_of_a_host_atom_Å": 0.12, "the_cell's_moment_μB": 2, "moment_on_the_guest_μB": 1.68, "highest_filled_orbital": {"eV": 3.36, "percent_on_the_guest": 40}, "lowest_empty_orbital": {"eV": 5.44, "percent_on_the_guest": 6}}, "-1": {"nearest_atoms_Å": {"O": [2.16, 2.16, 2.17, 2.2, 2.2, 2.2], "Ta": [2.66]}, "guest_off_its_site_Å": 0.47, "largest_move_of_a_host_atom_Å": 0.3, "the_cell's_moment_μB": 0, "highest_filled_orbital": {"eV": 3.35, "percent_on_the_guest": 49}, "lowest_empty_orbital": {"eV": 5.52, "percent_on_the_guest": 0}}}}, "DD-RSH-CAM": {"moments_and_shares": "Hirshfeld's and Voronoi's, in our DFT code", "nearest_atoms_of_the_replaced_atom_Å": {"O": [2.06, 2.06, 2.06, 2.28, 2.29, 2.3]}, "by_charge": {"+5": {"nearest_atoms_Å": {"O": [1.79, 1.79, 1.8, 2.02, 2.03, 2.03]}, "guest_off_its_site_Å": 0.14, "largest_move_of_a_host_atom_Å": 0.32, "the_cell's_moment_μB": 0, "highest_filled_orbital": {"eV": -0.06, "percent_on_the_guest": 0}, "lowest_empty_orbital": {"eV": 5.02, "percent_on_the_guest": 55}}, "+4": {"nearest_atoms_Å": {"O": [1.79, 1.91, 1.99, 1.99, 2.02, 2.08]}, "guest_off_its_site_Å": 0.18, "largest_move_of_a_host_atom_Å": 0.28, "the_cell's_moment_μB": 1, "moment_on_the_guest_μB": 0.81, "highest_filled_orbital": {"eV": 1.54, "percent_on_the_guest": 55}, "lowest_empty_orbital": {"eV": 5.22, "percent_on_the_guest": 58}}, "+3": {"nearest_atoms_Å": {"O": [1.94, 1.99, 2.01, 2.07, 2.1, 2.1]}, "guest_off_its_site_Å": 0.18, "largest_move_of_a_host_atom_Å": 0.16, "the_cell's_moment_μB": 2, "moment_on_the_guest_μB": 1.61, "highest_filled_orbital": {"eV": 1.88, "percent_on_the_guest": 60}, "lowest_empty_orbital": {"eV": 5.47, "percent_on_the_guest": 59}}, "+2": {"nearest_atoms_Å": {"O": [2.1, 2.1, 2.1, 2.11, 2.11, 2.11]}, "guest_off_its_site_Å": 0.2, "largest_move_of_a_host_atom_Å": 0.12, "the_cell's_moment_μB": 3, "moment_on_the_guest_μB": 2.39, "highest_filled_orbital": {"eV": 2.42, "percent_on_the_guest": 63}, "lowest_empty_orbital": {"eV": 6.61, "percent_on_the_guest": 9}}, "+1": {"nearest_atoms_Å": {"O": [2.11, 2.12, 2.12, 2.16, 2.16, 2.16], "Ta": [2.61]}, "guest_off_its_site_Å": 0.39, "largest_move_of_a_host_atom_Å": 0.12, "the_cell's_moment_μB": 2, "moment_on_the_guest_μB": 1.78, "highest_filled_orbital": {"eV": 3.69, "percent_on_the_guest": 40}, "lowest_empty_orbital": {"eV": 6.58, "percent_on_the_guest": 3}}, "-1": {"nearest_atoms_Å": {"O": [2.15, 2.15, 2.16, 2.22, 2.23, 2.23], "Ta": [2.62]}, "guest_off_its_site_Å": 0.49, "largest_move_of_a_host_atom_Å": 0.3, "the_cell's_moment_μB": 0, "highest_filled_orbital": {"eV": 3.65, "percent_on_the_guest": 51}, "lowest_empty_orbital": {"eV": 6.63, "percent_on_the_guest": 0}}}}}, "structure": {"host": {"relaxed_in": "r²SCAN", "relaxed_by": "our DFT code", "cell": {"a": 5.137, "c": 13.801}, "sites": [["Li", "6a", 0, 0, 0], ["Ta", "6a", 0, 0, 0.2171], ["O", "18b", 0.0471, 0.3436, 0.286]], "starting_structure": "a measured one from the Crystallography Open Database"}, "defect_in_r²SCAN": {"supercell_vectors_Å": [[5.137, -8.898, 0.0], [-5.137, -8.898, 0.0], [-5.137, -2.966, -9.201]], "the_16_nearest_atoms_from_the_guest_by_charge_Å": {"+5": [["O", 1.67, 0.01, -0.73], ["O", -0.84, 1.45, -0.72], ["O", -0.84, -1.45, -0.73], ["O", 0.57, -1.35, 1.42], ["O", 0.89, 1.18, 1.42], ["O", -1.47, 0.19, 1.42], ["Ta", 0.0, 0.0, 3.03], ["Ta", -0.01, -3.15, 0.57], ["Ta", 2.73, 1.58, 0.57], ["Ta", -2.72, 1.58, 0.57], ["O", -3.17, 0.08, -0.76], ["O", 1.53, -2.78, -0.76], ["O", 1.65, 2.72, -0.76], ["O", 1.02, -1.32, -3.08], ["O", 0.63, 1.55, -3.08], ["O", -1.66, -0.22, -3.08]], "+4": [["O", -0.89, 1.42, -0.73], ["O", 1.77, -0.08, -0.76], ["O", -0.87, -1.62, -0.79], ["O", 0.9, 1.14, 1.42], ["O", 0.55, -1.4, 1.39], ["O", -1.54, 0.11, 1.44], ["Ta", -0.03, -0.07, 3.0], ["Ta", 2.72, 1.48, 0.54], ["Ta", -2.74, 1.49, 0.58], ["O", 1.64, 2.65, -0.79], ["Ta", -0.05, -3.18, 0.52], ["O", -3.19, 0.01, -0.78], ["O", 1.54, -2.88, -0.78], ["O", 0.62, 1.48, -3.09], ["O", -1.66, -0.28, -3.09], ["O", 1.02, -1.39, -3.1]], "+3": [["O", 1.77, -0.02, -0.79], ["O", -1.0, 1.55, -0.77], ["O", 0.52, -1.38, 1.39], ["O", -0.97, -1.66, -0.82], ["O", 0.86, 1.25, 1.46], ["O", -1.57, 0.15, 1.42], ["Ta", -0.08, -0.01, 2.97], ["Ta", 2.63, 1.53, 0.55], ["Ta", -0.12, -3.12, 0.5], ["Ta", -2.74, 1.54, 0.54], ["O", 1.58, 2.7, -0.79], ["O", 1.48, -2.83, -0.79], ["O", -3.27, 0.05, -0.8], ["O", 0.56, 1.52, -3.1], ["Ta", -0.03, 3.01, -1.81], ["O", 0.96, -1.34, -3.11]], "+2": [["O", 1.92, 0.04, -0.85], ["O", -0.93, -1.68, -0.84], ["O", -0.99, 1.64, -0.85], ["O", 0.65, -1.42, 1.42], ["O", 0.91, 1.28, 1.43], ["O", -1.57, 0.15, 1.43], ["Ta", -0.01, 0.0, 2.91], ["Ta", 2.66, 1.52, 0.49], ["Ta", -0.02, -3.07, 0.49], ["Ta", -2.66, 1.55, 0.5], ["O", 1.55, -2.81, -0.83], ["O", 1.65, 2.75, -0.83], ["O", -3.21, 0.06, -0.84], ["Ta", 0.03, 3.02, -1.83], ["Ta", 2.59, -1.54, -1.83], ["Ta", -2.64, -1.48, -1.83]], "+1": [["O", 0.73, -1.52, 1.31], ["O", -0.98, 1.62, -1.0], ["O", -0.93, -1.64, -1.0], ["O", 1.89, 0.04, -1.01], ["O", -1.69, 0.14, 1.31], ["O", 0.94, 1.4, 1.33], ["Ta", -0.01, 0.0, 2.63], ["Ta", 2.62, 1.52, 0.3], ["Ta", -0.02, -3.05, 0.3], ["Ta", -2.66, 1.53, 0.3], ["O", 1.54, -2.81, -1.04], ["O", 1.64, 2.75, -1.03], ["O", -3.22, 0.07, -1.04], ["Li", 2.62, -1.51, 1.96], ["Ta", 0.0, 3.0, -2.01], ["Li", -2.63, -1.52, 1.95]], "-1": [["O", 0.88, -1.44, 1.37], ["O", 0.82, 1.48, 1.37], ["O", -1.7, -0.02, 1.38], ["O", -0.93, -1.6, -1.16], ["O", -0.92, 1.62, -1.16], ["O", 1.86, 0.0, -1.16], ["Ta", 0.0, 0.0, 2.65], ["Ta", 0.01, -2.78, 0.21], ["Ta", 2.41, 1.4, 0.21], ["Ta", -2.42, 1.39, 0.21], ["O", 1.57, -2.81, -1.13], ["O", -3.23, 0.06, -1.13], ["O", 1.66, 2.77, -1.12], ["Li", -2.67, -1.58, 1.92], ["Li", 2.71, -1.5, 1.93], ["Li", -0.03, 3.11, 1.92]]}}}, "notes": {"on all the methods": ["Charges from +5 to −1 were calculated, in a supercell of 80 atoms whose images lie 10.3 Å apart. There, at one mean-value k-point, away from Γ, VASP relaxed 103 defect structures with PBEsol, and then, with r²SCAN, the best at each charge that the defect held. A relaxation stops, often at its first step in the second functional, once it is predicted to gain under 4 meV more in the first or 8 meV in the second (16 after its first step), and that gain is counted. One that runs out of steps may have up to 50 meV left. The size correction (after Kumagai and Oba) uses a static permittivity of 34 to 39 by axis. Of the structures in PBEsol, 52 began from random distortions, at charges of +5, +4, +3, +2, +1, 0 and −1. Where PBEsol left other forms near the best there, the lowest few were relaxed in r²SCAN too. Last, ten in PBEsol began from the best structure of a nearby charge. That stage found no clearly lower state that is counted. Since the first supercell's size can decide between close structures, one more of them, at a charge of +5, was relaxed in r²SCAN in a larger one too. For the charge +5 such a structure lies 0.51 eV (9% of HSE06's gap) below the earlier choice there, and 0.02 eV above it in the first supercell. It takes that one's place in both cells. A structure that was replaced didn't go on to the hybrids, in which it could be the lower.", "Only the nearest neighbours are listed, so longer bonds may be left out.", "Every value leaves out spin–orbit coupling, which in r²SCAN narrows the host's gap by 0.12 eV (3%).", "The host was relaxed with its symmetry kept. On a coarser k-mesh that both codes took, VASP's gap with the supercell's PAW files differs from our DFT code's in HSE06 by −0.098 eV (−1.8%), and in DD-RSH-CAM by −0.198 eV (−3.0%). The conduction-band bottom is set by our DFT code's gap, so depths below it from VASP's cells would change by as much against VASP's own.", "DD-RSH-CAM's share of exact exchange comes from the electronic permittivity in r²SCAN, and wasn't made self-consistent. Fitted to the screening in the random-phase approximation on r²SCAN's bands, its inverse range is 1.42 Å⁻¹.", "The search can still miss a lower structure. In 91 settled defects of a random sample, twelve further random starting structures at each charge that they held lowered the least energy at some Fermi level by over 0.1 eV in 11, in r²SCAN's first supercell. The median of those falls was 0.4 eV (17% of the gap), and the largest 1.9 eV. Counting unstable charges too, 27 of 424 states fell by over 0.1 eV. This record's values include no such further random structures.", "To scale any error here, 0.1 eV is 1.8% of this crystal's gap in HSE06. The tests and other runs of ours that the methods' notes cite mostly used earlier builds of the programs."], "on r²SCAN": ["Aligned by the mean electrostatic potential, HSE06's valence-band top lies 0.72 eV below r²SCAN's, and its conduction-band bottom 0.38 eV above r²SCAN's, whose gap is 4.33 eV with the supercell's settings. Unless it is said below, a deep level stays put while those edges move, so its depth changes by that edge's shift.", "With r²SCAN, VASP also relaxed the states that are stable or nearly so in a larger supercell, of 190 atoms whose images lie 13.7 Å apart, and corrected them likewise. That changed their energies by +0.09 eV at +5, −0.01 eV at +4, 0.00 eV at +3, −0.02 eV at +2, −0.01 eV at +1, 0.00 eV at 0 and 0.00 eV at −1. The results include those changes, while the structures and the relaxation that follows a capture are the first cell's. Any other charge takes the change of the nearest one that was repeated, or of that one's earlier structure where the larger cell chose another. Counting from the valence-band top, and with the structures that the larger cell chose, the first cell alone gave (+5/+4) at 2.63 eV; (+4/+3) at 2.80 eV; (+3/+2) at 3.15 eV; (+2/+1) at 4.19 eV; (+1/−1) at 4.40 eV. A still larger cell might move (+5/+4) by up to as much again, either way.", "The level (+1/−1) takes more than one electron at once, but there the charge 0 lies 0.06 eV higher, so near that a negative U isn't shown.", "At a charge of +3, with two unpaired electrons and 88% of the atoms' spin on one Mo, it has 6 O at 1.94 to 2.12 Å, where Li had 6 O at 2.04 to 2.28 Å. At a charge of +2, with three unpaired electrons and 87% of the atoms' spin on one Mo, it has 6 O at 2.10 to 2.13 Å, where Li had 6 O at 2.04 to 2.28 Å. At a charge of +4, with one unpaired electron and 81% of the atoms' spin on one Mo, it has 6 O at 1.82 to 2.11 Å, where Li had 6 O at 2.04 to 2.28 Å. At a charge of +1, with two unpaired electrons and 85% of the atoms' spin on one Mo, it has 6 O at 2.14 Å, where Li had 6 O at 2.04 to 2.28 Å, and lies 0.4 Å off the site. At a charge of +5, it has 6 O at 1.83 to 2.05 Å, where Li had 6 O at 2.04 to 2.28 Å.", "At a charge of +3 the defect can capture a hole from the valence-band top, which frees 2.80 eV. The atoms then move, by 2.3 amu^½ Å in mass-weighted distance, and give 1.10 eV to phonons, so the emission peaks at 1.71 eV. Of that relaxation, 0.40 eV is the correction for the cell's size, mostly for the ions' polarisation beyond it. The motion and its forces are only those within the cell. By the forces that set off that motion, the phonons' mean energy is 70 meV, and so the Huang–Rhys factor is 16. That makes the band 0.65 eV wide at half its height in the cold, and 0.70 eV at 300 K. The two states' parabolas cross 0.66 eV up, which is the classical barrier to capture without light. Any error in HSE06's gap passes into these energies. Stiff modes rule the phonons' mean energy, so the Huang–Rhys factor is a lower bound. This isn't the light of a transition within Mo's own d or f shells, which wasn't calculated. The hole is taken from its band's edge, though by this method it first traps itself in this crystal, by 0.79 eV, which would lower the zero-phonon line by as much. In our tests of an earlier version of this method in GaN, emission peaks were 0.15 to 0.9 eV too low, or 4 to 26% of its gap.", "At a charge of +5 at least one starting structure didn't settle, or moved atoms too far out for this cell, and is left out. Where Mo has a partly filled d or f shell, its levels are less sure, since r²SCAN misplaces such a shell. At a charge of +5 the correction for the cell's size is 2.2 eV. It takes the charge as a point, and hasn't been tested here at so high a charge, so what rests on that state is less sure than usual.", "O₂ is taken as no richer than at 1000 K and 1 bar, and all else is at 0 K. With the Fermi level less than 3.19 eV above the valence-band top its energy is below zero, so it would form until it had pushed the Fermi level back.", "The size correction reaches 2.2 eV in the first supercell, so the energy at a charge of +5 and +4 is less sure. Its structure at a charge of −1 isn't described here, and may differ by bonds that are broken or made. In such a compound of Ta, HSE06's gap may be too wide as well as too narrow, and the levels' depths err with it. The edges' error also passes into the formation energies of charged states, and of those with a shallow or localised carrier.", "The chemical potentials rest on energies at 0 K in r²SCAN, by our DFT code, of the elements, the host and any competing phases, each relaxed within its symmetry and searched for lower magnetic states in small cells. Those phases were picked from lists of known and predicted crystals by earlier calculations and learned potentials' estimates, so one may have been missed. Unmeasured cells that seem to be only the host with a little of the guest weren't counted."], "on HSE06": ["Our DFT code then relaxed the perfect cell and seven of the defect's structures in HSE06, on the same lattice. The perfect cell's atoms moved by up to 0.02 Å, which gained 0.08 eV, and the defect's structures were given the same moves beforehand. The valence-band top and the gap of 5.43 eV are HSE06's by our DFT code for the crystal's own cell, whose atoms were relaxed likewise, but on a k-mesh and with its symmetry kept. That narrowed the gap by 0.01 eV.", "At each structure's end our DFT code searched for a lower electronic state, with the net spin free. The atoms were held in that search, so it can miss a state that is lower only once they have moved. For the states that count it found none more than 0.03 eV lower.", "With r²SCAN, VASP also relaxed the states that are stable or nearly so in a larger supercell, of 190 atoms whose images lie 13.7 Å apart, and corrected them likewise. That changed their energies by +0.09 eV at +5, −0.01 eV at +4, 0.00 eV at +3, −0.02 eV at +2, −0.01 eV at +1, 0.00 eV at 0 and 0.00 eV at −1. HSE06 wasn't run in that cell, and its energies at those charges are given the same changes. A still larger cell might move a level by up to as much again, either way. Any other charge takes the change of the nearest one that was repeated, or of that one's earlier structure where the larger cell chose another.", "As the Fermi level rises through the gap, the defect's charge goes from +5 to +4, then +3, then +2, then +1, then −1. (+5/+4) lies 2.31 eV above the valence-band top and 3.12 eV below the conduction-band bottom. (+4/+3) lies 2.73 eV above the valence-band top and 2.69 eV below the conduction-band bottom. (+3/+2) lies 3.09 eV above the valence-band top and 2.34 eV below the conduction-band bottom. (+2/+1) lies 4.33 eV above the valence-band top and 1.10 eV below the conduction-band bottom. (+1/−1) lies 4.56 eV above the valence-band top and 0.87 eV below the conduction-band bottom. It takes more than one electron at once, but there the charge 0 lies 0.06 eV higher, so near that a negative U isn't shown.", "Counting from the valence-band top, the study from r²SCAN's energies, in HSE06's gap of 5.44 eV on r²SCAN's structure, has (+5/+4) at 2.53 eV; (+4/+3) at 2.80 eV; (+3/+2) at 3.12 eV; (+2/+1) at 4.20 eV; (+1/−1) at 4.41 eV.", "At a charge of +3, with two unpaired electrons and 78% of the atoms' spin on one Mo, it has 6 O at 1.93 to 2.10 Å, where Li had 6 O at 2.05 to 2.29 Å. At a charge of +4, with one unpaired electron and 75% of the atoms' spin on one Mo, it has 6 O at 1.81 to 2.09 Å, where Li had 6 O at 2.05 to 2.29 Å. At a charge of +2, with three unpaired electrons and 77% of the atoms' spin on one Mo, it has 6 O at 2.10 Å, where Li had 6 O at 2.05 to 2.29 Å. At a charge of +5, it has 6 O at 1.81 to 2.04 Å, where Li had 6 O at 2.05 to 2.29 Å. At a charge of +1, with two unpaired electrons and 77% of the atoms' spin on one Mo, it has 6 O at 2.11 to 2.14 Å, where Li had 6 O at 2.05 to 2.29 Å, and lies 0.4 Å off the site.", "The defect's own relaxation in HSE06 gained 0.08 eV at +5, 0.06 eV at +4, 0.04 eV at +3, 0.03 eV at +2, 0.04 eV at +1, 0.02 eV at 0 and 0.03 eV at −1.", "At a charge of +3 the defect can capture a hole from the valence-band top, which frees 2.73 eV. The atoms then move, by 2.4 amu^½ Å in mass-weighted distance, and give 1.23 eV to phonons, so the emission peaks at 1.50 eV. Of that relaxation, 0.46 eV is the correction for the cell's size, mostly for the ions' polarisation beyond it. The motion and its forces are only those within the cell. By the forces that set off that motion, the phonons' mean energy is 72 meV, and so the Huang–Rhys factor is 17. That makes the band 0.70 eV wide at half its height in the cold, and 0.75 eV at 300 K. The two states' parabolas cross 0.46 eV up, which is the classical barrier to capture without light. Any error in HSE06's gap passes into these energies. Stiff modes rule the phonons' mean energy, so the Huang–Rhys factor is a lower bound. This isn't the light of a transition within Mo's own d or f shells, which wasn't calculated. This hybrid's light, as it's calculated here, wasn't checked against measurement.", "At a charge of +5 at least one starting structure didn't settle, or moved atoms too far out for this cell, and is left out. Where Mo has a partly filled d or f shell, its levels are less sure, since its starting structures and spins come from semilocal functionals, and a hybrid too can misplace such a shell. At a charge of +5 the correction for the cell's size is 1.2 eV. It takes the charge as a point, and hasn't been tested here at so high a charge, so what rests on that state is less sure than usual.", "In such a compound of Ta, HSE06's gap may be too wide as well as too narrow, and the levels' depths err with it."], "on DD-RSH-CAM": ["Our DFT code then relaxed the perfect cell and seven of the defect's structures in DD-RSH-CAM, on the same lattice. The perfect cell's atoms moved by up to 0.04 Å, which gained 0.30 eV, and the defect's structures were given the same moves beforehand. The valence-band top and the gap of 6.54 eV are DD-RSH-CAM's by our DFT code for the crystal's own cell, whose atoms were relaxed likewise, but on a k-mesh and with its symmetry kept. That narrowed the gap by 0.01 eV. DD-RSH-CAM's share of exact exchange falls from 100% at short range to 22% at long range, which is the inverse of the crystal's electronic permittivity, and is half way between at 0.3 Å. Where a band edge is made of d levels whose shell isn't full, DD-RSH-CAM's gap can be far too wide: by 1 to 3 eV in the monoxides from MnO to NiO (Liu et al., 2020, J. Phys.: Condens. Matter 32, 015502). In our tests it is 0.7 eV too wide in TiO₂, whose shell is empty, and in LiCoO₂, whose cobalt has no moment, it is 6.5 eV where HSE06 gives 4.2.", "At each structure's end our DFT code searched for a lower electronic state, with the net spin free. The atoms were held in that search, so it can miss a state that is lower only once they have moved. For the states that count it found none more than 0.03 eV lower.", "With r²SCAN, VASP also relaxed the states that are stable or nearly so in a larger supercell, of 190 atoms whose images lie 13.7 Å apart, and corrected them likewise. That changed their energies by +0.09 eV at +5, −0.01 eV at +4, 0.00 eV at +3, −0.02 eV at +2, −0.01 eV at +1, 0.00 eV at 0 and 0.00 eV at −1. DD-RSH-CAM wasn't run in that cell, and its energies at those charges are given the same changes. A still larger cell might move a level by up to as much again, either way. Any other charge takes the change of the nearest one that was repeated, or of that one's earlier structure where the larger cell chose another.", "As the Fermi level rises through the gap, the defect's charge goes from +5 to +4, then +3, then +2, then +1, then −1. (+5/+4) lies 2.79 eV above the valence-band top and 3.75 eV below the conduction-band bottom. (+4/+3) lies 3.27 eV above the valence-band top and 3.27 eV below the conduction-band bottom. (+3/+2) lies 3.68 eV above the valence-band top and 2.86 eV below the conduction-band bottom. (+2/+1) lies 5.29 eV above the valence-band top and 1.25 eV below the conduction-band bottom. (+1/−1) lies 5.52 eV above the valence-band top and 1.02 eV below the conduction-band bottom. It takes more than one electron at once, but there the charge 0 lies 0.09 eV higher, so near that a negative U isn't shown.", "Counting from the valence-band top, the study from r²SCAN's energies, in HSE06's gap of 5.4 eV, has (+5/+4) at 2.53 eV; (+4/+3) at 2.80 eV; (+3/+2) at 3.12 eV; (+2/+1) at 4.20 eV; (+1/−1) at 4.41 eV. That puts (+5/+4) 2.90 eV, (+4/+3) 2.63 eV, (+3/+2) 2.31 eV, (+2/+1) 1.23 eV and (+1/−1) 1.03 eV below HSE06's conduction-band bottom.", "At a charge of +3, with two unpaired electrons and 81% of the atoms' spin on one Mo, it has 6 O at 1.94 to 2.10 Å, where Li had 6 O at 2.06 to 2.29 Å. At a charge of +4, with one unpaired electron and 75% of the atoms' spin on one Mo, it has 6 O at 1.79 to 2.08 Å, where Li had 6 O at 2.06 to 2.29 Å. At a charge of +2, with three unpaired electrons and 80% of the atoms' spin on one Mo, it has 6 O at 2.10 Å, where Li had 6 O at 2.06 to 2.29 Å. At a charge of +5, it has 6 O at 1.79 to 2.03 Å, where Li had 6 O at 2.06 to 2.29 Å. At a charge of +1, with two unpaired electrons and 77% of the atoms' spin on one Mo, it has 6 O at 2.11 to 2.16 Å, where Li had 6 O at 2.06 to 2.29 Å, and lies 0.4 Å off the site.", "The defect's own relaxation in DD-RSH-CAM gained 0.27 eV at +5, 0.19 eV at +4, 0.11 eV at +3, 0.06 eV at +2, 0.07 eV at +1, 0.04 eV at 0 and 0.05 eV at −1.", "At a charge of +4 the defect can capture an electron from the conduction-band bottom, which frees 3.27 eV. The atoms then move, by 2.4 amu^½ Å in mass-weighted distance, and give 1.25 eV to phonons, so the emission peaks at 2.02 eV. Of that relaxation, 0.37 eV is the correction for the cell's size, mostly for the ions' polarisation beyond it. The motion and its forces are only those within the cell. By the forces that set off that motion, the phonons' mean energy is 84 meV, and so the Huang–Rhys factor is 15. That makes the band 0.76 eV wide at half its height in the cold, and 0.79 eV at 300 K. The two states' parabolas cross 0.81 eV up, which is the classical barrier to capture without light. Any error in DD-RSH-CAM's gap passes into these energies. Stiff modes rule the phonons' mean energy, so the Huang–Rhys factor is a lower bound. This isn't the light of a transition within Mo's own d or f shells, which wasn't calculated. This hybrid's light, as it's calculated here, wasn't checked against measurement.", "At a charge of +5 at least one starting structure didn't settle, or moved atoms too far out for this cell, and is left out. Where Mo has a partly filled d or f shell, its levels are less sure, since its starting structures and spins come from semilocal functionals, and a hybrid too can misplace such a shell. At a charge of +5 the correction for the cell's size is 1.2 eV. It takes the charge as a point, and hasn't been tested here at so high a charge, so what rests on that state is less sure than usual."]}, "run_times": ["HSE06 single point, with a search for lower states, in our DFT code, 2 runs (80 atoms): 482 to 2,107 s each on 8 vCPUs (AMD EPYC, Intel Xeon).", "HSE06 relaxation, with a search for lower states, in our DFT code, 9 runs (80 atoms): 239 to 4,323 s each on 8 vCPUs (AMD EPYC, Intel Xeon).", "HSE06 band edges of the host in our DFT code (10 atoms): 16 s on 16 vCPUs (AMD EPYC).", "HSE06 relaxation of the host's own cell in our DFT code (10 atoms): 72 s on 8 vCPUs (Intel Xeon).", "HSE06 band edges of the host in our DFT code (10 atoms): 183 s on 8 vCPUs (Intel Xeon).", "DD-RSH-CAM single point, with a search for lower states, in our DFT code, 2 runs (80 atoms): 613 to 2,027 s each on 8 vCPUs (AMD EPYC).", "DD-RSH-CAM relaxation, with a search for lower states, in our DFT code, 9 runs (80 atoms): 610 to 8,403 s each on 8 vCPUs (AMD EPYC, Intel Xeon).", "DD-RSH-CAM band edges of the host in our DFT code (10 atoms): 32 s on 16 vCPUs (AMD EPYC).", "DD-RSH-CAM relaxation of the host's own cell in our DFT code (10 atoms): 115 s on 8 vCPUs (AMD EPYC).", "DD-RSH-CAM band edges of the host in our DFT code (10 atoms): 120 s on 8 vCPUs (AMD EPYC).", "HSE06 single point of a reference in our DFT code, 2 runs (1 atoms): 10 to 21 s each on 8 vCPUs (AMD EPYC).", "r²SCAN single point, with a search for lower states, in our DFT code, 7 runs (80 atoms): 57 to 150 s each on 8 vCPUs (AMD EPYC, Intel Xeon).", "r²SCAN single point of a reference in our DFT code, 2 runs (1 atoms): 3 to 4 s each on 8 vCPUs (AMD EPYC).", "G₀W₀ of the host in our DFT code (10 atoms): 7 s on 16 vCPUs (AMD EPYC).", "G₀W₀ of a doped supercell in our DFT code (80 atoms): 115 s on 16 vCPUs (Intel Xeon)."]}